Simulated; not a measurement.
{"formula": "MgGa2Se4", "space_group": "P-42m", "property": "spin–orbit splittings at the band edges", "method": {"name": "r²SCAN with spin–orbit coupling", "program": "dft", "known_error": "In our tests on 11 semiconductors with no atom heavier than tellurium, r²SCAN's split-off energies were typically 5% under the measured ones (in Carrier and Wei, arXiv:cond-mat/0403409), while its gaps are usually too narrow, and its spin splittings have had only one test against measurement (Sakano et al., arXiv:1205.3005)."}, "notes": ["The bands, and so the gap, were made self-consistent with spin–orbit coupling, with no atom moved.", "The remaining notes are on the crystal's structure and ground state.", "The gap in r²SCAN+rVV10 is typically 20 to 30% too narrow, by our tests."], "caution": "The crystal's structure or ground state is in some doubt; see the notes after the results.", "values": {"r²SCAN_gap_without_the_coupling_eV": 1.79, "r²SCAN_gap_with_the_coupling_eV": 1.71, "valence_top_at": "Γ", "conduction_bottom_at": "Γ", "valence_spin_splitting_meV": 0, "valence_spin_splitting_coefficient_α_eV_Å": 0.07, "conduction_spin_splitting_meV": 0, "conduction_spin_splitting_coefficient_α_eV_Å": 0.09}, "measured": ["Measured on MgGa2Se4 (defect chalcopyrite-like, tetragonal, I-4): band gap 2.96 eV (powder, 300 K, UV-Vis-NIR diffuse reflectance)."], "structure": {"cell": {"a": 5.461, "c": 5.86}, "sites": [["Mg", "1a", 0, 0, 0], ["Ga", "2f", 0.5, 0, 0.5], ["Se", "4n", 0.2702, 0.2702, 0.2508]], "relaxed_in": "r²SCAN+rVV10", "starting_structure": "a calculated one from the Alexandria database"}, "ground_state": {"method": "r²SCAN+rVV10", "program": "dft", "energy_above_hull_meV_per_atom": 17, "magnetic_order": "none"}, "notes_on_the_results": {"notes": ["Without the coupling, neither edge is a threefold level that lies clear of the other bands, so no split-off energy is given.", "Spins at the valence edge: the band's two branches lie within 1 meV of each other. Near Γ they part by 2αk, with a linear coefficient α of 0.07 eV Å across [0 0 1] and next to nothing along it. The two branches carry next to no spin.", "Spins at the conduction edge: the band's two branches lie within 1 meV of each other. Near Γ they part by 2αk, with a linear coefficient α of 0.09 eV Å across [0 0 1] and next to nothing along it. The spins turn the opposite way to k as k goes round the point, in Dresselhaus's pattern. Their component along any one axis makes up at most 50% of their squared length, with each direction of k weighted by its splitting squared. Rashba's pattern makes up 0% of the spins' squared length, with the same weights.", "The remaining notes are on the crystal's structure and ground state.", "The crystal lies 17 meV per atom above another structure of this formula, one built by analogy with a form of ZnGa₂Se₄, in space group I-4."]}, "run_times": {"this_property": ["r²SCAN single point, 2 runs (7 atoms): 7 s (54 k-points) and 11 s (250 k-points) on 4 vCPUs (AMD EPYC).", "r²SCAN single point with band energies, 3 runs (7 atoms, 54 k-points): from 6 s (bands at 20 k-points) to 11 s (bands at 43 k-points) on 4 vCPUs (AMD EPYC), summing to 24 s.", "r²SCAN+SOC single point with band energies (7 atoms, 54 k-points, with a search for the band edges over many further k-points): 16 s on 16 vCPUs (AMD EPYC).", "Together these used 7.1 vCPU-minutes."]}}